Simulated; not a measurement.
{"formula": "ZnS", "space_group": "F-43m", "property": "a dopant's or impurity's charge states, levels and formation energy", "of": {"defect": "As on S's site"}, "series": ["Guests on S's site in ZnS (F-43m)", "As on S's site in different crystals"], "results": {"r²SCAN": {"method": {"name": "r²SCAN supercell at one k-point, searched from several starting structures in PBEsol, corrected for its size, and set against HSE06's band edges, with the energies of the states that are stable or nearly so from a larger supercell of 128 atoms", "program": "VASP 6.6.1 for the supercells and the alignment of the band edges, and our DFT code for the host's permittivities, gap in HSE06 and competing phases, with our own scripts for the search, the relaxations and the size correction", "known_error": "As it's run here, 23 levels of single acceptors were 0.20 eV from measured ones on average, or 48% of their mean depth, and mostly too deep. It gave no value for 1 more, which may be the harder ones. The tests of the method as it's run here weren't blind: the calculation, and our rules for which values count, were refined after results on those cases had been seen, though nothing was fitted to them. With earlier builds and no larger supercell, a blind test missed our pass mark on 15 acceptors, whose depths were 0.20 eV from measured ones on average (75% of the mean depth), and mostly too large. Localised holes have come out as much as 0.8 eV too deep, which for Zn in Ga₂O₃ was 108% of the measured depth. Formation energies were checked only for 8 interstitial 3d metals in Si, and were 0.43 eV (16%) from measured ones on average, and mostly too low.", "formation_energies": "They are VASP's, all raised by 0.04 eV, which is our DFT code's difference from it on single points at a charge of −1, each with its own elements. That is because VASP's PAW files here are lighter."}, "values": {"host_band_gap_in_HSE06_eV": 3.38, "stable_charges": [1, 0, -1], "transition_levels": [{"charges": "+1/0", "above_valence_band_eV": null, "below_conduction_band_eV": null}, {"charges": "0/-1", "rests_on": "the carrier's orbital in the distorted cell without it, which avoids self-interaction", "above_valence_band_eV": 1.25, "below_conduction_band_eV": 2.13, "kind": "hole localised at the defect"}], "formation_energy_with_fermi_level_at_valence_band_top_eV": {"+3": 1.32, "+2": 0.9, "+1": 0.79, "0": 1.25, "-1": 2.5}, "formation_energy_with_fermi_level_in_mid_gap_eV": 0.81, "growth_for_these_energies": {"favours_the_defect": "most", "chemical_potentials_from_elements_at_0_K_eV": {"As": -0.22, "S": -1.75}, "in_equilibrium_with": ["solid Zn₃As₂ from the Materials Project", "solid ZnAs₂ from the Materials Project"]}, "unpaired_electrons": {"+1": null, "0": 1, "-1": 0}}, "bader_charges": {"method": "Bader's partition of r²SCAN's density in our DFT code, on VASP's structures and spins, in units of e. They are usually much smaller than formal charges.", "by_the_cell's_charge": {"+1": {"guest": -0.45, "atom_that_it_replaces": -0.97, "nearest_neighbours": [{"element": "Zn", "count": 4, "mean_charge": 0.87, "in_the_perfect_crystal": 0.97}]}, "−1": {"guest": -0.86, "atom_that_it_replaces": -0.97, "nearest_neighbours": [{"element": "Zn", "count": 4, "mean_charge": 0.82, "in_the_perfect_crystal": 0.97}]}}}, "second_code": {"method": "Our DFT code repeated the stable states in r²SCAN as single points on VASP's structures and spins, with its own PAW files and its own energies of the elements. It then searched each for a lower electronic state, with the spin free and the atoms held. The structures, the band edges, any change in a larger supercell and any hydrogen-like estimate are taken from the first calculation, so those aren't checked. For a localised carrier only the closed shell at its structure was repeated, since its energy is taken from that.", "levels_above_valence_band": {"(0/−1)": {"VASP_eV": 1.25, "dft_eV": 1.23, "difference_as_percent_of_the_gap": -0.4}}, "formation_energy_from_the_elements_in_mid_gap": {"VASP_eV": 2.3, "dft_eV": 2.33, "difference_as_percent": 1.5}, "search_by_charge": {"+1": "It found no state more than 0.05 eV lower.", "−1": "It found no state more than 0.05 eV lower."}}}, "HSE06": {"method": {"name": "HSE06 supercell at one k-point, with the atoms relaxed from where r²SCAN left them after a search in PBEsol, and corrected for its size, with r²SCAN's changes of energy in a larger supercell of 128 atoms", "program": "Our DFT code, after the semilocal runs in VASP 6.6.1, with our own scripts for the search, the relaxations and the size correction", "known_error": "As it's run here, 22 levels of single acceptors were 0.12 eV from measured ones on average, or 29% of their mean depth. It gave no value for 2 more, which may be the harder ones. The tests of the method as it's run here weren't blind: the calculation, and our rules for which values count, were refined after results on those cases had been seen, though nothing was fitted to them. It usually binds a localised hole less deeply than the study in r²SCAN does."}, "values": {"host_band_gap_eV": 3.38, "stable_charges": [2, 1, 0, -1], "transition_levels": [{"charges": "+2/+1", "above_valence_band_eV": 0.07, "below_conduction_band_eV": 3.31}, {"charges": "+1/0", "above_valence_band_eV": 0.48, "below_conduction_band_eV": 2.9}, {"charges": "0/-1", "above_valence_band_eV": 1.1, "below_conduction_band_eV": 2.27}]}}, "DD-RSH-CAM": {"method": {"name": "DD-RSH-CAM supercell at one k-point, with the atoms relaxed from where r²SCAN left them after a search in PBEsol, and corrected for its size, with r²SCAN's changes of energy in a larger supercell of 128 atoms", "program": "Our DFT code, after the semilocal runs in VASP 6.6.1, with our own scripts for the search, the relaxations and the size correction", "known_error": "As it's run here, 20 levels of single acceptors were 0.53 eV from measured ones on average, or 122% of their mean depth, and mostly too deep. We count that as a miss. It gave no value for 4 more, which may be the harder ones. The tests of the method as it's run here weren't blind: the calculation, and our rules for which values count, were refined after results on those cases had been seen, though nothing was fitted to them. Localised holes have come out over 1 eV too deep, which for Li in MgO is over 150% of the measured depth."}, "values": {"host_band_gap_eV": 4.09, "stable_charges": [2, 1, 0, -1], "transition_levels": [{"charges": "+2/+1", "above_valence_band_eV": 0.52, "below_conduction_band_eV": 3.57}, {"charges": "+1/0", "above_valence_band_eV": 0.89, "below_conduction_band_eV": 3.21}, {"charges": "0/-1", "above_valence_band_eV": 1.54, "below_conduction_band_eV": 2.55}], "capture_of_a_carrier": {"charge_before": 0, "captures": "electron", "zero_phonon_line_eV": 2.55, "relaxation_energy_eV": 0.53, "mean_phonon_energy_meV": 30, "huang_rhys_factor": 17.8, "classical_barrier_to_nonradiative_capture_eV": 1.93, "emission_peak_if_radiative_eV": 2.02, "emission_width_at_300_K_eV": 0.41}}}}, "formation_energy_from_the_elements_in_mid_gap": {"about": "The guest comes from its element at 0 K, and any atom that it replaces returns to its own, so no compound limits their chemical potentials. The Fermi level is in the middle of HSE06's gap, and each method has its own lowest charge there. The elements have r²SCAN's structures and magnetic orders in each method, but for weak moments and moves worth under 0.05 eV, and any change that r²SCAN found in a larger supercell is added in each. Unless it's noted otherwise, the r²SCAN and rev-vdW-DF2 values are VASP's, shifted by our DFT code's difference from it on single points in r²SCAN. The HSE06 value comes from the same code and supercells as its levels, with no dispersion forces. The rev-vdW-DF2 value comes from single points in VASP on r²SCAN's structures and spins, at each charge within 0.5 eV of the lowest in r²SCAN. HSE06's and rev-vdW-DF2's formation energies haven't been checked against measurements.", "r²SCAN": {"program": "VASP, shifted towards our DFT code", "charge": -1, "energy_eV": 2.33}, "HSE06": {"program": "our DFT code", "charge": -1, "energy_eV": 2.45, "by_charge_with_fermi_level_at_valence_band_top_eV": {"+2": 2.49, "+1": 2.56, "0": 3.04, "−1": 4.14}}, "rev-vdW-DF2": {"program": "VASP, shifted towards our DFT code", "charge": -1, "energy_eV": 2.26}, "agreement": {"on_the_sign": "they agree", "spread_eV": 0.19, "spread_as_percent_of_the_mean_size": 8}}, "explaining_quantities": {"about": "These are for the first supercell, and the charges that came out stable, except those whose energy is only an estimate. Each functional relaxes from the last one's structure, and stops once it's predicted to gain under 8 meV more (16 in r²SCAN, after its first step), so distances may be a few hundredths of an Å off its own minimum, or still the last one's. One k-point can split bonds that should be equal, by as much as 6% for a soft centre in a narrow gap, and so a splitting of that size doesn't show a real distortion. A guest's move off its site may be false too. Orbitals are Kohn–Sham ones at the supercell's one k-point, which misses the band edges, and count from that functional's own valence-band top with no correction for the cell's charge, so they aren't transition levels. The nearest atoms needn't all be bonded.", "host_band_edges_on_r²SCAN's_structure_with_the_mean_potentials_aligned": {"r²SCAN": {"valence_band_top_eV": 0.0, "conduction_band_bottom_eV": 2.7}, "HSE06": {"valence_band_top_eV": -0.45, "conduction_band_bottom_eV": 2.92}}, "host_static_permittivity_in_r²SCAN_principal_values": [8.5, 8.5, 8.5], "r²SCAN": {"moments_and_shares": "within VASP's atomic spheres", "nearest_atoms_of_the_replaced_atom_Å": {"Zn": [2.33, 2.33, 2.34, 2.34]}, "by_charge": {"+1": {"is_settled": false, "no_atom_moved_in_this_functional": true, "nearest_atoms_Å": {"Zn": [2.4, 2.42, 2.51, 2.52]}, "guest_off_its_site_Å": 0.03, "largest_move_of_a_host_atom_Å": 0.16, "the_cell's_moment_μB": 2, "moment_on_the_guest_μB": 0.49, "highest_filled_orbital": {"eV": -0.04, "percent_on_the_guest": 7}, "lowest_empty_orbital": {"eV": 0.3, "percent_on_the_guest": 34}}, "0": {"nearest_atoms_Å": {"Zn": [2.36, 2.36, 2.44, 2.46]}, "guest_off_its_site_Å": 0.05, "largest_move_of_a_host_atom_Å": 0.13, "percent_of_the_trapped_carrier_on_the_guest": 37}, "-1": {"no_atom_moved_in_this_functional": true, "nearest_atoms_Å": {"Zn": [2.33, 2.33, 2.33, 2.33]}, "guest_off_its_site_Å": 0.01, "largest_move_of_a_host_atom_Å": 0.03, "the_cell's_moment_μB": 0, "highest_filled_orbital": {"eV": 0.68, "percent_on_the_guest": 29}, "lowest_empty_orbital": {"eV": 3.7, "percent_on_the_guest": 1}}}}, "HSE06": {"moments_and_shares": "Hirshfeld's and Voronoi's, in our DFT code", "nearest_atoms_of_the_replaced_atom_Å": {"Zn": [2.33, 2.33, 2.34, 2.34]}, "by_charge": {"+2": {"nearest_atoms_Å": {"S": [2.29], "Zn": [2.47, 2.64, 2.67, 2.78]}, "guest_off_its_site_Å": 0.61, "largest_move_of_a_host_atom_Å": 1.01, "the_cell's_moment_μB": 1, "moment_on_the_guest_μB": 0.49, "highest_filled_orbital": {"eV": -0.12, "percent_on_the_guest": 25}, "lowest_empty_orbital": {"eV": 1.09, "percent_on_the_guest": 44}}, "+1": {"nearest_atoms_Å": {"Zn": [2.43, 2.48, 2.64, 2.65]}, "guest_off_its_site_Å": 0.08, "largest_move_of_a_host_atom_Å": 0.26, "the_cell's_moment_μB": 2, "moment_on_the_guest_μB": 1.04, "highest_filled_orbital": {"eV": -0.07, "percent_on_the_guest": 11}, "lowest_empty_orbital": {"eV": 1.11, "percent_on_the_guest": 46}}, "0": {"nearest_atoms_Å": {"Zn": [2.37, 2.37, 2.48, 2.48]}, "guest_off_its_site_Å": 0.07, "largest_move_of_a_host_atom_Å": 0.15, "the_cell's_moment_μB": 1, "moment_on_the_guest_μB": 0.48, "highest_filled_orbital": {"eV": 0.31, "percent_on_the_guest": 36}, "lowest_empty_orbital": {"eV": 1.5, "percent_on_the_guest": 43}}, "-1": {"no_atom_moved_in_this_functional": true, "nearest_atoms_Å": {"Zn": [2.33, 2.33, 2.33, 2.33]}, "guest_off_its_site_Å": 0.01, "largest_move_of_a_host_atom_Å": 0.03, "the_cell's_moment_μB": 0, "highest_filled_orbital": {"eV": 0.74, "percent_on_the_guest": 34}, "lowest_empty_orbital": {"eV": 4.42, "percent_on_the_guest": 1}}}}, "DD-RSH-CAM": {"moments_and_shares": "Hirshfeld's and Voronoi's, in our DFT code", "nearest_atoms_of_the_replaced_atom_Å": {"Zn": [2.33, 2.33, 2.34, 2.34]}, "by_charge": {"+2": {"nearest_atoms_Å": {"S": [2.28], "Zn": [2.49, 2.65, 2.69, 2.77]}, "guest_off_its_site_Å": 0.63, "largest_move_of_a_host_atom_Å": 1.0, "the_cell's_moment_μB": 1, "moment_on_the_guest_μB": 0.52, "highest_filled_orbital": {"eV": -0.04, "percent_on_the_guest": 32}, "lowest_empty_orbital": {"eV": 1.74, "percent_on_the_guest": 46}}, "+1": {"nearest_atoms_Å": {"Zn": [2.45, 2.5, 2.67, 2.67]}, "guest_off_its_site_Å": 0.09, "largest_move_of_a_host_atom_Å": 0.28, "the_cell's_moment_μB": 2, "moment_on_the_guest_μB": 1.11, "highest_filled_orbital": {"eV": -0.05, "percent_on_the_guest": 39}, "lowest_empty_orbital": {"eV": 1.8, "percent_on_the_guest": 48}}, "0": {"nearest_atoms_Å": {"Zn": [2.38, 2.38, 2.49, 2.49]}, "guest_off_its_site_Å": 0.07, "largest_move_of_a_host_atom_Å": 0.16, "the_cell's_moment_μB": 1, "moment_on_the_guest_μB": 0.52, "highest_filled_orbital": {"eV": 0.44, "percent_on_the_guest": 39}, "lowest_empty_orbital": {"eV": 2.17, "percent_on_the_guest": 45}}, "-1": {"no_atom_moved_in_this_functional": true, "nearest_atoms_Å": {"Zn": [2.33, 2.33, 2.33, 2.33]}, "guest_off_its_site_Å": 0.01, "largest_move_of_a_host_atom_Å": 0.03, "the_cell's_moment_μB": 0, "highest_filled_orbital": {"eV": 0.88, "percent_on_the_guest": 38}, "lowest_empty_orbital": {"eV": 5.18, "percent_on_the_guest": 1}}}}}, "structure": {"host": {"relaxed_in": "r²SCAN", "relaxed_by": "our DFT code", "cell": {"a": 5.39}, "sites": [["Zn", "4a", 0, 0, 0], ["S", "4c", 0.25, 0.25, 0.25]], "starting_structure": "a measured one from the Crystallography Open Database"}, "defect_in_r²SCAN": {"supercell_vectors_Å": [[-8.085, 0.0, 8.085], [0.0, 8.085, 8.085], [-8.085, 8.085, 0.0]], "the_16_nearest_atoms_from_the_guest_by_charge_Å": {"+1, not settled": [["Zn", 1.42, -1.31, 1.42], ["Zn", -1.44, -1.3, -1.45], ["Zn", 1.42, 1.48, -1.46], ["Zn", -1.45, 1.48, 1.43], ["S", 2.7, -2.66, 0.0], ["S", 0.0, -2.67, 2.7], ["S", -2.71, -2.66, -0.01], ["S", -0.01, -2.66, -2.7], ["S", 2.7, 0.01, -2.71], ["S", -2.71, 0.01, 2.7], ["S", 2.69, 2.73, 0.01], ["S", 0.01, 2.73, 2.7], ["S", -2.72, 2.73, -0.02], ["S", -0.03, 2.74, -2.72], ["S", 2.73, 0.05, 2.73], ["S", -2.75, 0.05, -2.75]], "0": [["Zn", -1.38, -1.33, -1.38], ["Zn", 1.37, -1.33, 1.39], ["Zn", 1.34, 1.53, -1.34], ["Zn", -1.35, 1.53, 1.37], ["S", 2.67, 0.07, -2.66], ["S", -2.67, 0.06, 2.68], ["S", 2.71, -2.67, 0.01], ["S", 0.0, -2.67, -2.71], ["S", -2.71, -2.67, 0.0], ["S", 0.0, -2.68, 2.72], ["S", -2.71, 0.04, -2.71], ["S", 2.71, 0.03, 2.72], ["S", -2.71, 2.77, -0.02], ["S", -0.03, 2.78, -2.71], ["S", 2.72, 2.77, 0.03], ["S", 0.03, 2.78, 2.73]], "-1": [["Zn", 1.35, 1.34, -1.34], ["Zn", -1.35, 1.34, 1.35], ["Zn", 1.34, -1.35, 1.34], ["Zn", -1.34, -1.35, -1.34], ["S", 0.01, 2.7, -2.71], ["S", -2.71, 2.7, 0.01], ["S", -2.71, -0.02, -2.71], ["S", -0.01, 2.7, 2.72], ["S", 2.72, 2.7, 0.0], ["S", 2.71, -0.02, 2.71], ["S", 2.72, -0.01, -2.71], ["S", -2.72, -0.01, 2.72], ["S", 0.0, -2.73, -2.71], ["S", 0.0, -2.72, 2.71], ["S", -2.71, -2.73, 0.0], ["S", 2.71, -2.73, 0.0]]}}}, "notes": {"on all the methods": ["Charges from +3 to −1 were calculated, in a supercell of 54 atoms whose images lie 11.4 Å apart. There, at one mean-value k-point, away from Γ, VASP relaxed 48 defect structures with PBEsol, and then, with r²SCAN, the best at each charge that the defect held. A relaxation stops, often at its first step in the second functional, once it is predicted to gain under 4 meV more in the first or 8 meV in the second (16 after its first step), and that gain is counted. One that runs out of steps may have up to 50 meV left. The size correction (after Kumagai and Oba) uses a static permittivity of 8.5. Of the structures in PBEsol, 24 began from random distortions, at charges of +2, +1, 0 and −1. Where PBEsol left other forms near the best there, the lowest few were relaxed in r²SCAN too. Last, eight in PBEsol began from the best structure of a nearby charge. That stage found no clearly lower state that is counted.", "Only the nearest neighbours are listed, so longer bonds may be left out.", "Every value leaves out spin–orbit coupling, which in r²SCAN narrows the host's gap by 0.02 eV (1%).", "The host was relaxed with its symmetry kept. On a coarser k-mesh that both codes took, VASP's gap with the supercell's PAW files differs from our DFT code's in HSE06 by −0.023 eV (−0.7%), and in DD-RSH-CAM by −0.018 eV (−0.4%).", "DD-RSH-CAM's share of exact exchange comes from the electronic permittivity in r²SCAN, and wasn't made self-consistent. Fitted to the screening in the random-phase approximation on r²SCAN's bands, its inverse range is 1.30 Å⁻¹.", "The search can still miss a lower structure. In 91 settled defects of a random sample, twelve further random starting structures at each charge that they held lowered the least energy at some Fermi level by over 0.1 eV in 11, in r²SCAN's first supercell. The median of those falls was 0.4 eV (17% of the gap), and the largest 1.9 eV. Counting unstable charges too, 27 of 424 states fell by over 0.1 eV. This record's values include no such further random structures.", "To scale any error here, 0.1 eV is 3% of this crystal's gap in HSE06. The tests and other runs of ours that the methods' notes cite mostly used earlier builds of the programs."], "on r²SCAN": ["Aligned by the mean electrostatic potential, HSE06's valence-band top lies 0.45 eV below r²SCAN's, and its conduction-band bottom 0.22 eV above r²SCAN's, whose gap is 2.70 eV with the supercell's settings. Unless it is said below, a deep level stays put while those edges move, so its depth changes by that edge's shift.", "With r²SCAN, VASP also relaxed the states that are stable or nearly so in a larger supercell, of 128 atoms whose images lie 15.2 Å apart, and corrected them likewise. That changed their energies by +0.02 eV at +2, +0.07 eV at +1, +0.08 eV at 0, +0.10 eV at 0 with the hole trapped and −0.04 eV at −1. The results include those changes, while the structures and the relaxation that follows a capture are the first cell's. Any other charge takes the change of the nearest one that was repeated without a trapped carrier. Counting from the valence-band top, the first cell alone gave (+1/0) unsettled at 0.44 eV; (0/−1) at 1.38 eV. A still larger cell might move (0/−1) by up to as much again, either way.", "The level (+1/0) isn't settled, since if the localised hole comes out too deep, it comes out too near the valence band. The crossing (+1/−1) doesn't depend on that, and lies 0.85 eV above the valence-band top. At the level (0/−1) the hole is localised on a single As (one with 4 Zn neighbours). Its energy is taken from the orbital that it empties, in the distorted cell with that orbital filled, since r²SCAN would spread it out, and moves with the valence-band top from r²SCAN to HSE06.", "At a charge of −1, it has 4 Zn at 2.33 Å, where S had 4 Zn at 2.33 Å. At a charge of +1, with two unpaired electrons and 38% of the atoms' spin on one As, it has 4 Zn at 2.40 to 2.52 Å, where S had 4 Zn at 2.33 Å. At a charge of 0 the defect has the localised hole. 37% of its orbital is on one As, with 21% in all on two Zn and 19% in all on two S nearby. The As's 4 bonds to Zn, of 2.33 Å, lengthen by between 0.03 and 0.13 Å.", "The following capture's numbers are only for information, and aren't settled, since the carrier is loosely trapped, and in an earlier test in GaN such a one's emission came out 0.8 eV too low, or 23% of its gap. At a charge of 0 the defect can capture an electron from the conduction-band bottom, which frees 2.13 eV. The atoms then move, by 2.1 amu^½ Å in mass-weighted distance, and give 0.40 eV to phonons, so the emission peaks at 1.74 eV. Of that relaxation, 0.13 eV is the correction for the cell's size, mostly for the ions' polarisation beyond it. The motion and its forces are only those within the cell. By the forces that set off that motion, the phonons' mean energy is 29 meV, and so the Huang–Rhys factor is 14. That makes the band 0.25 eV wide at half its height in the cold, and 0.35 eV at 300 K. The two states' parabolas cross 1.9 eV up, which is the classical barrier to capture without light. Any error in HSE06's gap passes into these energies.", "The spin isn't settled, since in the first supercell, with no unpaired electrons the charge of +1 lies only about 0.09 eV higher than with two.", "These numbers aren't settled, and are only for information. Counted from the valence-band top, the runs put the level (+1/0) at 0.46 eV.", "With the Fermi level less than 0.88 eV below the conduction-band bottom its energy is below zero, so it would form until it had pushed the Fermi level back.", "The size correction reaches 1.7 eV in the first supercell, so the energy at a charge of +3 is less sure. In GaN, two holes that spread as far over their neighbours as this one still came out about 0.2 eV too deep, or 6% of its gap, in the larger supercell. HSE06 often makes so wide a gap too narrow, by a few tenths of an eV or, in the widest, by over 2 eV, so levels may lie further from one edge or both than is given, and one just inside the true gap may be missed. The edges' error also passes into the formation energies of charged states, and of those with a shallow or localised carrier.", "The chemical potentials rest on energies at 0 K in r²SCAN, by our DFT code, of the elements, the host and any competing phases, each relaxed within its symmetry and searched for lower magnetic states in small cells. Those phases were picked from lists of known and predicted crystals by earlier calculations and learned potentials' estimates, so one may have been missed. Unmeasured cells that seem to be only the host with a little of the guest weren't counted."], "on HSE06": ["Our DFT code then relaxed the perfect cell and seven of the defect's structures in HSE06, on the same lattice. The perfect cell's atoms hardly moved. The valence-band top is the perfect cell's highest level, moved by HSE06's step from its k-point to the true top, and the gap of 3.4 eV is HSE06's by our DFT code.", "At each structure's end our DFT code searched for a lower electronic state, with the net spin free. The atoms were held in that search, so it can miss a state that is lower only once they have moved. For the states that count it found none more than 0.03 eV lower.", "With r²SCAN, VASP also relaxed the states that are stable or nearly so in a larger supercell, of 128 atoms whose images lie 15.2 Å apart, and corrected them likewise. That changed their energies by +0.02 eV at +2, +0.07 eV at +1, +0.10 eV at 0 and −0.04 eV at −1. HSE06 wasn't run in that cell, and its energies at those charges are given the same changes. A still larger cell might move a level by up to as much again, either way. Any other charge takes the change of the nearest one that was repeated without a trapped carrier. Where its own hole is spread and not trapped, that state takes the change of the one without it.", "Counting from the valence-band top, the study from r²SCAN's energies, in the same gap, has (+1/0) unsettled at 0.46 eV; (0/−1) at 1.25 eV. That study's energy at a charge of 0 isn't plain r²SCAN's, whose self-interaction tends to spread a carrier. The trapped hole's energy is taken from its orbital, as calculated in the same structure without that carrier.", "At a charge of −1, it has 4 Zn at 2.33 Å, where S had 4 Zn at 2.33 Å. At a charge of 0, with one unpaired electron and 48% of the atoms' spin on one As, it has 4 Zn at 2.37 to 2.48 Å, where S had 4 Zn at 2.33 Å. At a charge of +1, with two unpaired electrons and 52% of the atoms' spin on one As, it has 4 Zn at 2.43 to 2.65 Å, where S had 4 Zn at 2.33 Å. At a charge of +2, with one unpaired electron and 49% of the atoms' spin on one As, it has 1 S at 2.29 Å and 4 Zn at 2.47 to 2.78 Å, where S had 4 Zn at 2.33 Å, and lies 0.6 Å off the site, and one S atom has moved 1.0 Å towards the defect's site.", "The defect's own relaxation in HSE06 gained 0.04 eV at +3, 0.04 eV at +2, 0.08 eV at +1, 0.02 eV at 0 and 0.00 eV at −1. With self-interaction taken out, the study in r²SCAN traps a hole 1.25 eV from the valence-band top, at a charge of 0. Methods can differ by half an eV or more on such a carrier, even on one structure.", "Of that relaxation, 0.14 eV is the correction for the cell's size, mostly for the ions' polarisation beyond it. The motion and its forces are only those within the cell. By the forces that set off that motion, the phonons' mean energy is 29 meV, and so the Huang–Rhys factor is 18. That makes the band 0.29 eV wide at half its height in the cold, and 0.40 eV at 300 K. The two states' parabolas cross 1.5 eV up, which is the classical barrier to capture without light. Any error in HSE06's gap passes into these energies. Stiff modes rule the phonons' mean energy, so the Huang–Rhys factor is a lower bound. This hybrid's light, as it's calculated here, wasn't checked against measurement.", "That near the valence-band top, and at so high a charge, (+2/+1) may not lie in the gap at all, given the error of the correction for the cell's size.", "HSE06 often makes so wide a gap too narrow, by a few tenths of an eV or, in the widest, by over 2 eV, so levels may lie further from one edge or both than is given, and one just inside the true gap may be missed."], "on DD-RSH-CAM": ["Our DFT code then relaxed the perfect cell and seven of the defect's structures in DD-RSH-CAM, on the same lattice. The perfect cell's atoms hardly moved. The valence-band top is the perfect cell's highest level, moved by DD-RSH-CAM's step from its k-point to the true top, and the gap of 4.1 eV is DD-RSH-CAM's by our DFT code. DD-RSH-CAM's share of exact exchange falls from 100% at short range to 18% at long range, which is the inverse of the crystal's electronic permittivity, and is half way between at 0.4 Å.", "At each structure's end our DFT code searched for a lower electronic state, with the net spin free. The atoms were held in that search, so it can miss a state that is lower only once they have moved. For the states that count it found none more than 0.03 eV lower.", "With r²SCAN, VASP also relaxed the states that are stable or nearly so in a larger supercell, of 128 atoms whose images lie 15.2 Å apart, and corrected them likewise. That changed their energies by +0.02 eV at +2, +0.07 eV at +1, +0.10 eV at 0 and −0.04 eV at −1. DD-RSH-CAM wasn't run in that cell, and its energies at those charges are given the same changes. A still larger cell might move a level by up to as much again, either way. Any other charge takes the change of the nearest one that was repeated without a trapped carrier. Where its own hole is spread and not trapped, that state takes the change of the one without it.", "As the Fermi level rises through the gap, the defect's charge goes from +2 to +1, then 0, then −1. (+2/+1) lies 0.52 eV above the valence-band top and 3.57 eV below the conduction-band bottom. (+1/0) lies 0.89 eV above the valence-band top and 3.21 eV below the conduction-band bottom. (0/−1) lies 1.54 eV above the valence-band top and 2.55 eV below the conduction-band bottom.", "Counting from the valence-band top, the study from r²SCAN's energies, in HSE06's gap of 3.4 eV, has (+1/0) unsettled at 0.46 eV; (0/−1) at 1.25 eV. That puts (0/−1) 2.13 eV below HSE06's conduction-band bottom. That study's energy at a charge of 0 isn't plain r²SCAN's, whose self-interaction tends to spread a carrier. The trapped hole's energy is taken from its orbital, as calculated in the same structure without that carrier.", "At a charge of −1, it has 4 Zn at 2.33 Å, where S had 4 Zn at 2.33 Å. At a charge of 0, with one unpaired electron and 51% of the atoms' spin on one As, it has 4 Zn at 2.38 to 2.49 Å, where S had 4 Zn at 2.33 Å. At a charge of +1, with two unpaired electrons and 56% of the atoms' spin on one As, it has 4 Zn at 2.45 to 2.67 Å, where S had 4 Zn at 2.33 Å. At a charge of +2, with one unpaired electron and 52% of the atoms' spin on one As, it has 1 S at 2.28 Å and 4 Zn at 2.49 to 2.77 Å, where S had 4 Zn at 2.33 Å, and lies 0.6 Å off the site, and one S atom has moved 1.0 Å towards the defect's site.", "The defect's own relaxation in DD-RSH-CAM gained 0.08 eV at +3, 0.08 eV at +2, 0.13 eV at +1, 0.04 eV at 0 and 0.00 eV at −1. With self-interaction taken out, the study in r²SCAN traps a hole 1.25 eV from the valence-band top, at a charge of 0. Methods can differ by half an eV or more on such a carrier, even on one structure.", "At a charge of 0 the defect can capture an electron from the conduction-band bottom, which frees 2.55 eV. The atoms then move, by 2.7 amu^½ Å in mass-weighted distance, and give 0.53 eV to phonons, so the emission peaks at 2.02 eV. Of that relaxation, 0.14 eV is the correction for the cell's size, mostly for the ions' polarisation beyond it. The motion and its forces are only those within the cell. By the forces that set off that motion, the phonons' mean energy is 30 meV, and so the Huang–Rhys factor is 18. That makes the band 0.30 eV wide at half its height in the cold, and 0.41 eV at 300 K. The two states' parabolas cross 1.9 eV up, which is the classical barrier to capture without light. Any error in DD-RSH-CAM's gap passes into these energies. Stiff modes rule the phonons' mean energy, so the Huang–Rhys factor is a lower bound. This hybrid's light, as it's calculated here, wasn't checked against measurement."]}, "run_times": ["HSE06 single point, with a search for lower states, in our DFT code, 2 runs (54 atoms): 48 to 116 s each on 8 vCPUs (AMD EPYC).", "HSE06 relaxation, with a search for lower states, in our DFT code, 8 runs (54 atoms): 53 to 1,918 s each on 8 vCPUs (AMD EPYC).", "HSE06 band edges of the host in our DFT code (2 atoms): 4 s on 16 vCPUs (AMD EPYC).", "DD-RSH-CAM single point, with a search for lower states, in our DFT code, 2 runs (54 atoms): 165 to 280 s each on 8 vCPUs (AMD EPYC, Intel Xeon).", "DD-RSH-CAM relaxation, with a search for lower states, in our DFT code, 8 runs (54 atoms): 70 to 960 s each on 8 vCPUs (AMD EPYC, Intel Xeon).", "DD-RSH-CAM band edges of the host in our DFT code (2 atoms): 7 s on 16 vCPUs (AMD EPYC).", "HSE06 single point of a reference in our DFT code, 2 runs (2 to 32 atoms): 28 to 44 s each on 8 vCPUs (AMD EPYC).", "r²SCAN single point, with a search for lower states, in our DFT code, 4 runs (54 atoms): 32 to 91 s each on 8 vCPUs (AMD EPYC, Intel Xeon).", "r²SCAN single point of a reference in our DFT code, 2 runs (2 to 32 atoms): 5 to 6 s each on 8 vCPUs (AMD EPYC)."]}